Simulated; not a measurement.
{"formula": "Be2CoBr6", "space_group": "C2/c", "property": "orbital make-up of the electronic states", "method": {"name": "r²SCAN+U+rVV10 (U = 2.3 eV on Co), with Löwdin's projections of the states", "program": "our DFT code", "known_error": "In our tests on eleven compounds of Cr to Ni, VASP's U, which acts on other orbitals than our DFT code's, gave the d states 1 to 9 points more of the valence edge, in one made the lowest empty state another band's, and moved the d states' centre up by up to 0.4 eV and the anion's p down by up to 0.6 in the five where those were compared, while another choice of orbitals often changes a share by 10 to 60% of itself."}, "notes": ["Our DFT code projects the states on free atoms' orbitals, made orthogonal by Löwdin's method, and our own script averages over energy, so counts and shares are approximate.", "A shell's centre is the mean energy of the middle 80% of its filled states, over all its element's atoms, and its marks are the means around their 10% and 90% points. Its count includes its share of the bonds, so a formally empty shell has one too.", "Energies are from the valence-band top, and states are counted down to −12 eV, or −17 for Br 4p. A shell may have gaps between its marks, so its centre is a mean and needn't be a level. Weight in a distant band can pull a mark far out, and the centre too.", "The U lowers the filled states of the shell that it acts on and raises the empty ones, so these figures depend on its size.", "The shares of the highest filled and the lowest empty state are means over any states that are degenerate with them. Those within 0.3 eV can differ, since a flatter band nearby can outweigh that state.", "The rest of the states lies in shells that aren't named, such as most elements' outer s, or in no orbital, as between the atoms. Most metals' empty p shells aren't projected on, so their neighbours' counts and shares take in part of that weight.", "These states are calculated without spin–orbit coupling, which would split Br 4p.", "The remaining notes are on the crystal's structure and ground state.", "In our tests on five chlorides and bromides, the gap in r²SCAN with a U was up to 1.5 eV too narrow.", "r²SCAN+U+rVV10 can choose the wrong magnetic order, or give one to a crystal that really has none."], "caution": "The crystal's structure or ground state is in some doubt; see the notes after the results.", "values": {"filled_shells": {"Co 3d": {"electrons_per_atom": 7.3, "centre_eV": -3.34, "lower_mark_eV": -5.0, "upper_mark_eV": -1.0}, "Br 4p": {"electrons_per_atom": 5.3, "centre_eV": -1.8, "lower_mark_eV": -4.0, "upper_mark_eV": -0.4}}, "shares_within_0.3_eV_of_the_valence_band_top_percent": {"Br 4p": 91, "Co 3d": 8, "the rest": 1}, "shares_within_0.3_eV_of_the_conduction_band_bottom_percent": {"Co 3d": 85, "Br 4p": 10, "the rest": 5}, "shares_of_the_highest_filled_state_percent": {"Br 4p": 89, "Co 3d": 10, "the rest": 1}, "shares_of_the_lowest_empty_state_percent": {"Co 3d": 86, "Br 4p": 8, "the rest": 6}}, "structure": {"cell": {"a": 13.025, "b": 12.972, "c": 6.112, "beta": 113.83}, "sites": [["Be", "8f", 0.2109, 0.079, 0.3187], ["Co", "4e", 0, 0.2984, 0.25], ["Br", "8f", 0.1105, 0.403, 0.5966], ["Br", "8f", 0.1214, 0.21, 0.0983], ["Br", "8f", 0.1605, 0.0675, 0.6174]], "relaxed_in": "r²SCAN+U+rVV10 (U = 2.3 eV on Co)", "starting_structure": "a calculated one from the Alexandria database"}, "ground_state": {"method": "r²SCAN+U+rVV10", "program": "our DFT code", "energy_above_hull_meV_per_atom": 34, "magnetic_order": "antiferromagnetic"}, "notes_on_the_results": {"notes": ["The remaining notes are on the crystal's structure and ground state.", "The crystal's relaxation moved far from the starting structure.", "The electrons with a U may settle in several states, and this is the lowest that a search found in this cell."]}, "run_times": {"this_property": ["Our DFT code, r²SCAN+U+rVV10 single point with density of states (18 atoms, 45 k-points, 490-point k-mesh for the density of states, spin-polarised): 4.1 min on 16 vCPUs (Intel Xeon)."]}}